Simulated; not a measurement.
{"formula": "KIn3Cr2O8(OH)6", "space_group": "R-3m", "property": "Bader charges", "method": {"name": "r²SCAN, with Bader's analysis of the density", "program": "our DFT code", "known_error": "In our tests on over 100 crystals, our DFT code's and VASP's mean charges of an element differed by 0.01 e in the median, and by about 0.3 e at most, in perchlorates, where our DFT code's match a calculation with all the electrons."}, "notes": ["Sites are numbered by element in the order of the structure's list, and are given only where an element's atoms differ by 0.05 e or more.", "A Bader charge is not an oxidation state: in a salt it's usually smaller, and in an alloy it also counts how the atoms share the space.", "Our own script averages the atoms' charges, and gives any maximum of the density on a bond between two like atoms of a non-metal or metalloid to those atoms.", "The remaining notes are on the crystal's structure and ground state.", "In a chromate or an alkali metal's vanadate, the gap in r²SCAN can be too wide, as four were by 15 to 23% in our tests."], "values": {"mean_charges_e": {"K": 0.89, "In": 2.06, "Cr": 2.2, "O": -1.08, "H": 0.61}, "charges_of_unlike_sites_e": {"O1": -0.89, "O2": -0.96, "O3": -1.27}, "mean_basin_volumes_Å3": {"K": 18.9, "In": 11.5, "Cr": 7.3, "O": 16.5, "H": 2.1}}, "structure": {"cell": {"a": 7.824, "c": 17.673}, "sites": [["K", "3a", 0, 0, 0], ["In", "9d", 0.5, 0, 0.5], ["Cr", "6c", 0, 0, 0.3169], ["O", "6c", 0, 0, 0.4087], ["O", "18h", 0.1139, 0.8861, 0.7157], ["O", "18h", 0.127, 0.873, 0.1327], ["H", "18h", 0.1385, 0.8615, 0.5519]], "relaxed_in": "r²SCAN", "starting_structure": "a calculated one from the Materials Cloud three-dimensional crystals database, as copied in the data set Massive Atomic Diversity"}, "ground_state": {"method": "r²SCAN", "program": "our DFT code", "energy_above_hull_meV_per_atom": 0, "magnetic_order": "none"}, "run_times": {"this_property": ["Our DFT code, r²SCAN single point with Bader charges (26 atoms, 5×5×5 k-mesh): 23 s on 4 vCPUs (AMD EPYC)."]}}